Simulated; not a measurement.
{"formula": "SrTe", "space_group": "Fm-3m", "property": "the thermal expansion, the Grüneisen parameter, and the volume and bulk modulus when warm", "method": {"name": "quasi-harmonic phonons, starting from the crystal as relaxed in r²SCAN+rVV10", "program": "The DFT code; the learned potential PET-OMAD; the learned potential PET-MAD; the learned potential PET-OMat", "settings": {"functional": "PBEsol", "axes": false}, "run_in": "PBEsol", "by_quantity": ["bulk modulus: PBEsol, Reuss's bound at 300 K, on the crystal relaxed again in that", "Grüneisen parameter, linear thermal expansion: PBEsol, quasi-harmonic to first order, at 300 K, on the crystal relaxed again in that", "heat capacity: PBEsol, quasi-harmonic to first order, at constant pressure, with the electrons' part, if any, at 300 K, on the crystal relaxed again in that", "mean linear thermal expansion: PBEsol, quasi-harmonic to first order, on the crystal relaxed again in that"], "in_general": "Phonons at a few wavevectors are calculated with the crystal pulled and pushed, after relaxing it in the chosen functional. Grüneisen's relation gives the expansion, at the volume of 0 K. Further anharmonicity and magnetic disorder are left out. For 50 simple crystals at 300 K, PBEsol and r²SCAN were typically 5–10% off measurement, and one time in ten a quarter off (Adachi, 2009; Corruccini and Gniewek, 1961; others). The DFT code gives the forces and stresses. Our own scripts take the compliance and the phonons by finite differences, and sum over the modes. Learned potentials, on structures that they relaxed, usually guide the choice of wavevectors and swelling.", "caveats": ["Learned potentials only chose its wavevectors and screened its stability.", "Here the full approximation takes each frequency as a straight line in the strain. In our test on seven cubic crystals, a fifth to a third of its rise over the first-order value came from that simplification.", "This first-order formula was chosen here over the full quasi-harmonic one because it matched measured expansions better, and this crystal may have been among those compared."]}, "caution": "Some of these results are doubtful; see the notes after them.", "structure": {"cell": {"a": 6.666}, "sites": [["Sr", "4a", 0, 0, 0], ["Te", "4b", 0.5, 0.5, 0.5]], "relaxed_in": "r²SCAN+rVV10", "starting_structure": "a calculated one from the Materials Project"}, "values": {"mean_linear_thermal_expansion_at_300_K_by_PBEsol_in_10⁻⁶/K": 15.1, "mean_linear_thermal_expansion_from_300_to_1000_K_by_PBEsol_in_10⁻⁶/K": 15.3, "mean_Grüneisen_parameter_at_300_K_by_PBEsol": 1.42, "thermal_pressure_coefficient_at_300_K_by_PBEsol_in_MPa/K": 1.59, "Reuss_bulk_modulus_at_300_K_by_PBEsol_in_GPa": "34.0 (and 35.7 at 0 K without vibrations)", "heat_capacity_at_constant_pressure_at_300_K_by_PBEsol_in_J/(K·mol_of_atoms)": 24.9, "volume_at_300_K_with_vibrations_by_PBEsol_in_Å³_per_atom": "36.56 (and 36.04 without them)", "mean_linear_thermal_expansion_at_300_K_in_the_full_quasi-harmonic_approximation_by_PBEsol_in_10⁻⁶/K": 16.4, "share_of_the_positive_part_of_the_expansion_at_300_K_that_modes_with_a_negative_Grüneisen_parameter_cancel_by_PBEsol_in_%": 3}, "notes_on_the_results": {"notes": ["Thermal expansion, quasi-harmonic to first order, in the DFT code with PBEsol, after relaxing the crystal again in that method, to 36.04 Å³ per atom. The phonons are frozen waves at 5 special wavevectors, in supercells of up to 8 atoms, with the crystal pulled and pushed by up to 0.8%. The wavevectors were chosen by the learned potentials PET-OMAD and PET-MAD, which give 17.2 and 14.5 × 10⁻⁶/K for the mean coefficient, on structures that the potentials relaxed and DFT didn't. In our tests such a set typically missed a denser one's mean coefficient by 1%, and one time in ten by 4%.", "At 300 K the mean linear coefficient is 15.1 × 10⁻⁶/K. The mean coefficient is 12.6 at 100 K, 14.6 at 200 K, 15.2 at 400 K, 15.3 at 500 K, 15.3 at 700 K and 15.4 at 1000 K, and averages 15.3 from 300 to 1000 K. By 1300 K its mean length has changed by over 1.7%, beyond which this first-order theory isn't trusted. At face value, and if the crystal stays solid, it gives 15.4 at 1300 K. The modes and the stiffness are kept as at 0 K, so a real crystal's coefficient usually rises further when hot.", "At 300 K the coefficient is the mean Grüneisen parameter, 1.42, times the heat capacity, 1.12 J/(K cm³), over three times the bulk modulus, 35.3 GPa by Reuss's bound, all at the volume that zero-point motion gives at 0 K. The first two multiply to the thermal pressure coefficient, by which the pressure rises at fixed volume: 1.59 MPa/K. The full quasi-harmonic approximation, which lets the crystal soften as it swells, gives 16.4 × 10⁻⁶/K, and in insulators tends to overshoot. Here the full approximation takes each frequency as a straight line in the strain. In our test on seven cubic crystals, a fifth to a third of its rise over the first-order value came from that simplification.", "The lowest third of the modes, at 60 cm⁻¹ on average and with 62% of their kinetic energy on Te, have a Grüneisen parameter of 0.58, and add 2.1 × 10⁻⁶/K to the mean coefficient. For the middle third (99 cm⁻¹, 57% on Te) those are 1.80 and 6.4, and for the highest (127 cm⁻¹, 69% on Sr) 1.89 and 6.6. In our test, a finer set of wavevectors typically moved such a parameter by under 0.1, but by up to 0.4, and a frequency by up to 6%. Modes with a negative Grüneisen parameter cancel 3% of what the rest adds.", "Zero-point motion changes the static crystal's volume by +0.35%, and warming to 300 K by a further +1.07%, which makes 36.56 Å³ per atom. That takes the bulk modulus from the static crystal's 35.7 GPa to 34.0. The heat capacity at 300 K is 24.5 J/(K·mol of atoms) at constant volume, and 24.9 at constant pressure.", "The calculated modes' frequencies follow, in cm⁻¹ at the volume of 0 K, with each one's Grüneisen parameter under an even pressure in brackets. At q = (1/4, 1/4, 1/4), which stands for 12.5% of the zone: 2 × 51 (1.89), 69 (1.17), 2 × 113 (2.08), 157 (1.14). At q = (1/2, 0, 0), which stands for 12.5% of the zone: 2 × 36 (−0.36), 90 (2.09), 2 × 121 (2.20), 127 (1.09). At q = (3/4, 1/4, 1/4), which stands for 37.5% of the zone: 63 (1.05), 74 (0.82), 82 (0.76), 113 (2.25), 118 (2.21), 132 (1.75). At q = (1/2, 1/2, 0), which stands for 25.0% of the zone: 53 (−0.34), 85 (2.03), 95 (2.00), 98 (1.50), 123 (2.27), 133 (1.22). At W, which stands for 12.5% of the zone: 2 × 62 (−0.31), 93 (1.54), 110 (1.76), 2 × 125 (2.35). Here q is in the reciprocal axes of the conventional cell.", "In DFT the crystal is stable at the wavevectors that were calculated, near the volume that zero-point motion gives it, and hasn't been tested elsewhere. It is stable throughout the zone in the learned potentials PET-OMAD, PET-MAD and PET-OMat, on structures that the potentials relaxed and DFT didn't. Left out are defects, melting and other changes of phase, and any anharmonicity beyond the modes' shift with strain."], "on_the_method": {"caveats": ["The wavevectors were chosen by the learned potentials PET-OMAD and PET-MAD, which give 17.2 and 14.5 × 10⁻⁶/K for the mean coefficient, on structures that the potentials relaxed and DFT didn't. In our tests such a set typically missed a denser one's mean coefficient by 1%, and one time in ten by 4%.", "For the middle third (99 cm⁻¹, 57% on Te) those are 1.80 and 6.4, and for the highest (127 cm⁻¹, 69% on Sr) 1.89 and 6.6. In our test, a finer set of wavevectors typically moved such a parameter by under 0.1, but by up to 0.4, and a frequency by up to 6%."]}}, "run_times": {"this_calculation": ["PBEsol single point, 19 runs: from 1 s (2 atoms, 5×5×5 k-mesh) to 26 s (8 atoms, 96 k-points) on 4 vCPUs, summing to 3.7 min.", "PBEsol relaxation, 2 runs (2 atoms): 2 s (5×5×5 k-mesh, 4 steps) and 2 s (8×8×8 k-mesh, 3 steps) on 4 vCPUs (AMD EPYC).", "The learned potential PET-OMAD, relaxation, and quasi-harmonic phonons in supercells (2-atom unit cell): 31 s on 4 vCPUs (AMD EPYC).", "The learned potential PET-MAD, relaxation, and quasi-harmonic phonons in supercells (2-atom unit cell): 33 s on 4 vCPUs (AMD EPYC).", "The learned potential PET-OMat, relaxation, and quasi-harmonic phonons in supercells (2-atom unit cell): 28 s on 4 vCPUs (AMD EPYC).", "Together these used 21 vCPU-minutes."]}}